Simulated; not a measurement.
{"formula": "CsHB2P2O9", "space_group": "P2_1/c", "property": "band gap", "method": {"name": "HSE06, without phonons or spin–orbit coupling, but for the values that name the coupling", "program": "dft"}, "notes": ["Coordinates of k are in the reciprocal axes of the conventional cell."], "structure": {"cell": {"a": 6.83, "b": 12.399, "c": 8.998, "beta": 98.2}, "sites": [["Cs", "4e", 0.2221, 0.1188, 0.1884], ["H", "4e", 0.2758, 0.5141, 0.4024], ["B", "4e", 0.1139, 0.6365, 0.9719], ["B", "4e", 0.4247, 0.6427, 0.8613], ["P", "4e", 0.2196, 0.0397, 0.6686], ["P", "4e", 0.3628, 0.7055, 0.5593], ["O", "4e", 0.1007, 0.1331, 0.5884], ["O", "4e", 0.138, 0.5707, 0.1154], ["O", "4e", 0.1486, 0.7494, 0.0202], ["O", "4e", 0.1998, 0.0463, 0.8374], ["O", "4e", 0.234, 0.6002, 0.8677], ["O", "4e", 0.3753, 0.593, 0.5031], ["O", "4e", 0.4354, 0.0501, 0.6428], ["O", "4e", 0.4354, 0.7141, 0.7296], ["O", "4e", 0.4991, 0.7114, 0.9929]], "relaxed_in": "r²SCAN", "starting_structure": "a calculated one from the Materials Project"}, "values": {"band_gap_eV": 7.9, "gap_type": "direct", "valence_top_at": "Γ", "conduction_bottom_at": "Γ", "least_direct_gap_eV": 7.9, "band_gap_with_spin_orbit_eV": 7.9}, "ground_state": {"method": "r²SCAN", "program": "dft", "energy_above_hull_meV_per_atom": 0, "band_gap_eV": 6.76, "magnetic_order": "none"}, "notes_on_the_results": {"notes": ["The valence bands are as high at the zone-boundary point k = (0, 0.5, 0), to within 0.01 eV.", "Spin–orbit coupling doesn't change the gap in r²SCAN on this structure, and so is taken not to change HSE06's."], "on_the_method": {"known_error": "In our tests on 19 crystals other than halides to which it gave over 6 eV, HSE06 missed the measured gap, mostly an edge of absorption, by 0.65 eV on average, and was usually too narrow."}}, "run_times": {"this_property": ["HSE06 single point with band energies (60 atoms, 8 k-points, bands at 4 k-points): 30 s on 32 vCPUs (AMD EPYC).", "r²SCAN+SOC single point with band energies (60 atoms, 12 k-points, with a search for the band edges over many further k-points): 70 s on 16 vCPUs (AMD EPYC).", "Together these used 35 vCPU-minutes.", "Of these, the runs added for a study of the band edges with spin–orbit coupling (methods run: r²SCAN+SOC) used 19 vCPU-minutes.", "A calculation may also rest on runs that weren't added for it."]}}